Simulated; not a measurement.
{"formula": "CaMgSc4S8", "space_group": "R3m", "property": "piezoelectric response", "method": {"name": "r²SCAN, from the Berry phases and stresses of strained cells, the Born charges and the vibrations at Γ, at 0 K", "program": "dft", "known_error": "In our tests of r²SCAN on three crystals like wurtzite, d₃₃ was 2 to 20% from the measured one, and a soft crystal's coefficients, or those whose electrons' and atoms' parts largely cancel, can be much further off."}, "notes": ["The coefficients are the independent ones of one domain, in Voigt's notation, with x along a and y in the plane of a and b. e is for a held strain, and d for a free crystal. Both change sign in the inverted crystal.", "The remaining notes are on the crystal's structure and ground state.", "The gap in r²SCAN is typically 20 to 30% too narrow, by our tests."], "values": {"largest_longitudinal_e_C_per_m2": 0.46, "largest_longitudinal_d_pC_per_N": 9.1, "largest_shear_d_pC_per_N": 14.7, "size_of_hydrostatic_d_pC_per_N": 0.6, "largest_longitudinal_g_mV_m_per_N": 85.2, "largest_thickness_coupling_k2_percent": 2.1, "largest_shear_thickness_coupling_k2_percent": 4.7, "largest_clamped_film_e31f_C_per_m2": 0.45, "largest_harvesting_figure_GPa": 2.0, "e_C_per_m2": {"e15": -0.2, "e22": 0.26, "e31": -0.21, "e33": 0.46}, "d_pC_per_N": {"d15": -10.9, "d22": 4.0, "d31": -4.2, "d33": 9.1}, "elastic_constants_GPa": {"C11": 103, "C12": 59.4, "C13": 52.8, "C33": 99.6, "C44": 13.0, "C14": 7.4}}, "structure": {"cell": {"a": 7.682, "c": 18.828}, "sites": [["Ca", "3a", 0, 0, 0], ["Mg", "3a", 0, 0, 0.3754], ["Sc", "3a", 0, 0, 0.7551], ["Sc", "9b", 0.1626, 0.8374, 0.2122], ["S", "3a", 0, 0, 0.1402], ["S", "3a", 0, 0, 0.6215], ["S", "9b", 0.1572, 0.8428, 0.464], ["S", "9b", 0.1854, 0.8146, 0.955]], "relaxed_in": "r²SCAN", "starting_structure": "a calculated one from the Alexandria database"}, "ground_state": {"method": "r²SCAN", "program": "dft", "energy_above_hull_meV_per_atom": 112, "magnetic_order": "none"}, "notes_on_the_results": {"notes": ["The longitudinal e is largest in size along c, at +0.46 C/m². Of that, +0.13 comes from the electrons with the atoms held, and +0.33 from the atoms' shifts, to which the vibration at 107 cm⁻¹ (47% S, 30% Ca, 13% Sc and 11% Mg, by kinetic energy) gives +0.26.", "A plate's most nearly longitudinal thickness vibration has a coupling k² of up to 2.1%, with the plate's normal along c. Along it, the static permittivity with the cell held is 11.4, and the stiffness against stretching is 100 GPa. A shear thickness vibration's k² is up to 4.7%, with the normal along (x, y, z) = (0.00, −0.55, 0.83). Its motion is along (x, y, z) = (0.00, 0.83, 0.56), with an e of 0.37 C/m² in size and a stiffness at zero field of 25.2 GPa. The static permittivity along that normal is 12.3.", "In a film that its substrate holds in the plane, the transverse coefficient e₃₁,f, which is the charge on its faces for a stretch in the plane, is up to 0.45 C/m² in size, with the film's normal along any direction 2° from c. With that normal, e₃₁,f is −0.45 C/m² for any stretch in the plane. Of the −0.45, −0.14 comes from the electrons with the atoms held, and −0.31 from the atoms' shifts, to which the vibration at 107 cm⁻¹ (47% S, 30% Ca, 13% Sc and 11% Mg, by kinetic energy) gives −0.28. The harvesting figure e₃₁,f²/ε is up to 2.0 GPa, with the normal along (x, y, z) = (0.02, 0.00, 1.00), where the film's relative permittivity is 11.7.", "In size, the largest longitudinal d is 9.1 pC/N, along c. The largest voltage coefficient g of a plate with electrodes on its faces, which is d over the free crystal's permittivity, both along its normal, is 85.2 mV m/N, along c. The largest shear coefficient of any cut is 14.7 pC/N in size, with the field along (x, y, z) = (0.00, −0.54, 0.84), and the shear in a plane that contains the field. The hydrostatic coefficient, which is the polarisation that an equal pressure on all sides gives, is 0.6 pC/N in size. For a field along the polar axis, in whichever sense gives the larger result, the least of the three principal strain coefficients is −4.2 pC/N."]}, "run_times": {"this_property": ["r²SCAN DFPT Γ-point phonons, permittivity and Born charges with their ground state (14 atoms, 4×4×4 k-mesh, further k-points of its own for the field's response): 48 s on 16 vCPUs (Intel Xeon).", "r²SCAN single point with Berry-phase polarisation, 5 runs (14 atoms, 4×4×4 k-mesh): 21 to 43 s each on 4 vCPUs (Intel Xeon), summing to 3.1 min.", "Together these used 25 vCPU-minutes."]}}